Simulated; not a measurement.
{"formula": "Hf4GaC2Se", "space_group": "P-6m2", "property": "orbital make-up of the electronic states", "method": {"name": "r²SCAN, with Löwdin's projections of the states", "program": "our DFT code", "known_error": "In our tests on 61 crystals, our DFT code and VASP agreed within 0.05 eV on a centre and 1 point on a share nine times in ten, but another choice of orbitals often changes a share by 10 to 60% of itself, and typically moves a centre by 0.1 eV, or by 0.3 for an early metal's d and 0.7 for a metal's p."}, "notes": ["Our DFT code projects the states on free atoms' orbitals, made orthogonal by Löwdin's method, and our own script averages over energy, so counts and shares are approximate.", "A shell's centre is the mean energy of the middle 80% of its filled states, over all its element's atoms, and its marks are the means around their 10% and 90% points. Its count includes its share of the bonds, so a formally empty shell has one too.", "Energies are from the Fermi level, and states are counted down to −17 eV. A shell may have gaps between its marks, so its centre is a mean and needn't be a level. Weight in a distant band can pull a mark far out, and the centre too.", "Densities of states are of both spins, and are converged to about 5%, except beside narrow peaks and in dips. Those at the Fermi level are averaged over about 0.1 eV, so beside a steep edge they take in its tail.", "The rest of the states lies in shells that aren't named, such as most elements' outer s, or in no orbital, as between the atoms. Most metals' empty p shells aren't projected on, so their neighbours' counts and shares take in part of that weight.", "These states are calculated without spin–orbit coupling, which would split Hf 5d and Se 4p."], "structure": {"cell": {"a": 3.356, "c": 13.161}, "sites": [["Hf", "2g", 0, 0, 0.3522], ["Hf", "2h", "1/3", "2/3", 0.1679], ["Ga", "1a", 0, 0, 0], ["C", "2i", "2/3", "1/3", 0.2608], ["Se", "1d", "1/3", "2/3", 0.5]], "relaxed_in": "r²SCAN", "starting_structure": "a calculated one from the Open Quantum Materials Database"}, "values": {"filled_shells": {"Hf 5d": {"electrons_per_atom": 2.9, "centre_eV": -3.36, "lower_mark_eV": null, "upper_mark_eV": -0.6}, "Ga 4s": {"electrons_per_atom": 1.2, "centre_eV": -5.95, "lower_mark_eV": -8.1, "upper_mark_eV": -3.2}, "Ga 4p": {"electrons_per_atom": 2.2, "centre_eV": -2.15, "lower_mark_eV": -6.3, "upper_mark_eV": -0.8}, "C 2p": {"electrons_per_atom": 3.3, "centre_eV": -3.74, "lower_mark_eV": -5.4, "upper_mark_eV": -2.6}, "Se 4p": {"electrons_per_atom": 4.5, "centre_eV": -4.97, "lower_mark_eV": -7.0, "upper_mark_eV": -2.5}}, "states_at_the_fermi_level_per_eV_per_atom": 0.18, "mean_states_per_eV_per_atom_in_ranges_from_the_fermi_level": {"−1.5 to 0 eV": 0.38, "−0.3 to 0 eV": 0.24, "0 to 0.3 eV": 0.15, "0 to 1.5 eV": 0.3}, "shares_at_the_fermi_level_percent": {"Hf 5d": 80, "Ga 4p": 9, "C 2p": 4, "Se 4p": 2, "Ga 4s": 1, "the rest": 4}, "states_at_the_fermi_level_per_eV_per_atom_of_its_element": {"Hf 5d": 0.28, "Ga 4s": 0.019, "Ga 4p": 0.12, "C 2p": 0.026, "Se 4p": 0.024}}, "ground_state": {"method": "r²SCAN", "program": "our DFT code", "energy_above_hull_meV_per_atom": 21, "magnetic_order": "none"}, "notes_on_the_results": {"notes": ["Part of Hf 5d lies far down, among the s bands, which pull its lower mark down to −9.2 eV, so that isn't given as a value.", "Within 1.5 eV of the Fermi level the density of states, per eV and atom and averaged over about 0.1 eV, is highest (0.96) at the lower end of that range. Within 1.5 eV of the Fermi level it is lowest (0.15) at +0.20 eV."]}, "run_times": {"this_property": ["Our DFT code, r²SCAN single point with density of states (8 atoms, 432 k-points, 2,645-point k-mesh for the density of states): 69 s on 4 vCPUs (AMD EPYC)."]}}